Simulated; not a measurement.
{"formula": "GeSeS", "space_group": "P2_1/c", "property": "refractive index and optical absorption", "method": {"name": "r²SCAN+rVV10 by independent particles, moved to HSE06's gap, without excitons, local fields, phonons or spin–orbit coupling", "program": "dft", "known_error": "In our tests on 54 crystals with direct gaps over 1.2 eV, it missed the refractive index measured below the gap by 3% on average, while Abbe numbers were about a quarter too high, and absorption near the edge was often only half the measured."}, "notes": ["Local fields would lower the index and the absorption most for light polarised perpendicular to its layers. In our tests on four layered semiconductors, that index less the one within the layers was 0.2 to 0.6 too high, so a large birefringence may be half the real one, and a small one many times too small or of the wrong sign.", "The onsets share the error of HSE06's gap. In our tests on 150 semiconductors to which it gave 1 to 4 eV, HSE06 missed the measured gap by 0.3 eV on average, and was up to about 1 eV too narrow in ionic ones.", "Coordinates of k are in the reciprocal axes of the conventional cell.", "The remaining notes are on the crystal's structure and ground state.", "The gap in r²SCAN+rVV10 is typically 20 to 30% too narrow, by our tests."], "caution": "Some of these results are doubtful; see the notes after them.", "structure": {"cell": {"a": 6.208, "b": 8.434, "c": 5.989, "beta": 99.86}, "sites": [["Ge", "4e", 0.1269, 0.1388, 0.1275], ["Se", "4e", 0.2529, 0.6076, 0.5072], ["S", "4e", 0.2533, 0.1385, 0.4985]], "relaxed_in": "r²SCAN+rVV10", "starting_structure": "a calculated one, made by putting other elements into a structure from the Materials Project or the Crystallography Open Database and relaxing it with the learned potential PET-OMat"}, "values": {"refractive_index_at_long_wavelengths": 2.46, "electronic_permittivity": 6.07, "refractive_index_at_589_nm": 2.63, "refractive_index_at_589_nm_by_polarisation": {"at 33° from a": 2.54, "along b": 2.67, "at 43° from c": 2.67}, "birefringence_at_long_wavelengths": 0.133, "birefringence_at_589_nm": 0.127, "abbe_number": 11, "onset_of_direct_absorption_at_1_per_μm_eV": 2.95, "onset_above_band_gap_eV": 0.34, "onset_of_direct_absorption_at_10_per_μm_eV": 3.38, "direct_absorption_at_589_nm_per_μm": 0, "efficiency_of_an_ideal_solar_cell_0.5_μm_thick_by_direct_absorption_percent": 4.4}, "ground_state": {"method": "r²SCAN+rVV10", "program": "dft", "energy_above_hull_meV_per_atom": 7, "magnetic_order": "none"}, "notes_on_the_results": {"notes": ["Every transition is moved up by 0.68 eV, which makes the least direct gap 2.94 eV, as in HSE06. The band gap in HSE06 is 2.61 eV, and without phonons nothing is absorbed between the two.", "The transition across r²SCAN+rVV10's least direct gap, at a point near k = (0.45, 0, −0.1), is weak: its Kane energy 2|p|²/m is 0.01 eV, as a mean over polarisations. The first transition at that point whose mean Kane energy is 1 eV or more lies 1.24 eV higher.", "Some polarisation reaches 1 per μm at 2.94 eV, and at 3.10 eV all of them do, a spread of 0.16 eV.", "Up to 10 eV, the mean ε₂, smoothed, has peaks of 6.1 at 4.0 eV and 10 at 6.0 eV.", "Sunlight (AM1.5G) offers 4.9 mA/cm² above the band gap of 2.61 eV, of which a film 500 nm thick on a mirror, with no reflection at its front, absorbs 2.1. With only the radiative loss of a perfect absorber with that gap, a film's efficiency would be 4.4%. That counts only direct absorption. With so indirect a gap a real film also absorbs with a phonon's help, as silicon does, and could be far more efficient."]}, "run_times": {"this_property": ["HSE06 single point with band energies (12 atoms, 45 k-points, bands at 6 k-points): 1.8 min on 16 vCPUs (AMD EPYC).", "r²SCAN+rVV10 single point with independent-particle optics, 2 runs (12 atoms, 60 k-points): 18 s (1 k-point for the optics, 22 empty bands) and 5.8 min (57 empty bands) on 4 vCPUs (AMD EPYC).", "Together these used 52 vCPU-minutes."]}}